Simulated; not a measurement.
{"formula": "Fr2NaBiBr6", "space_group": "Fm-3m", "property": "refractive index and optical absorption", "method": {"name": "r²SCAN with spin–orbit coupling, by independent particles, with the shift that would give HSE06's gap without the coupling, and without excitons, local fields or phonons", "program": "dft", "known_error": "In our tests it missed 15 measured gaps of compounds of Tl, Pb or Bi by 0.4 eV on average, mostly too low, and eight refractive indices were 4% too high."}, "notes": ["Each transition is smeared by 0.1 eV, which limits how well an onset is placed.", "The remaining notes are on the crystal's structure and ground state.", "Nearly all the compounds of Fr from which the hull is built are copies of like elements' compounds, so a missing competing phase is likelier than usual.", "Without spin–orbit coupling, the gap in r²SCAN+rVV10 of a compound of Pb, Bi or Po can be far wider than the real one, as it is in PbTe and Bi₂Te₃.", "With spin–orbit coupling a gap in r²SCAN+rVV10 is usually too narrow, so it needn't be nearer the real one than the gap without."], "structure": {"cell": {"a": 11.373}, "sites": [["Fr", "8c", 0.25, 0.25, 0.25], ["Na", "4a", 0, 0, 0], ["Bi", "4b", 0.5, 0.5, 0.5], ["Br", "24e", 0.2505, 0, 0]], "relaxed_in": "r²SCAN+rVV10", "starting_structure": "a guess, made by putting other elements into another crystal's structure, with its cell estimated from like compounds, by learned potentials and a fit to DFT's volumes"}, "values": {"refractive_index_at_long_wavelengths": 1.97, "electronic_permittivity": 3.89, "refractive_index_at_589_nm": 2.08, "abbe_number": 10, "onset_of_direct_absorption_at_1_per_μm_eV": 3.35, "onset_above_band_gap_eV": 0.27, "onset_of_direct_absorption_at_10_per_μm_eV": 3.36, "direct_absorption_at_589_nm_per_μm": 0, "efficiency_of_an_ideal_solar_cell_0.5_μm_thick_by_direct_absorption_percent": 1.8}, "ground_state": {"method": "r²SCAN+rVV10", "program": "dft", "energy_above_hull_meV_per_atom": 1, "magnetic_order": "none"}, "notes_on_the_results": {"notes": ["Every transition is moved up by 0.40 eV, which without the coupling would make the least direct gap 4.09 eV, as in HSE06. The coupling narrows r²SCAN's least direct gap by 0.73 eV, to 2.96 eV, which the shift makes 3.35 eV. It narrows r²SCAN's band gap by 0.77 eV, and the same change turns the 3.86 eV in HSE06 into 3.09 eV.", "Up to 10 eV, the mean ε₂, smoothed by 0.1 eV, has 5 peaks, of which the lowest in energy and the most prominent are 5.0 at 3.5 eV, 3.5 at 5.1 eV, 2.8 at 6.5 eV and 4.6 at 8.6 eV.", "Sunlight (AM1.5G) offers 1.4 mA/cm² above the band gap of 3.09 eV, of which a film 500 nm thick on a mirror, with no reflection at its front, absorbs 0.7 by direct transitions. With only the radiative loss of a perfect absorber with that gap, a film's efficiency would be 1.8%.", "Without the coupling, by the same functional and shift, absorption would reach 1 per μm at 4.09 eV, which is 0.23 eV above its band gap of 3.86 eV; the index at 589 nm would be 2.01; the Abbe number would be 17.2; a film's efficiency would be 0.0%."]}, "run_times": {"this_property": ["r²SCAN single point, 2 runs (10 atoms): 10 s (3×3×3 k-mesh) and 12 s (5×5×5 k-mesh) on 4 vCPUs (Intel Xeon).", "r²SCAN single point with band energies, 2 runs (10 atoms, 3×3×3 k-mesh): 16 s (bands at 22 k-points) and 18 s (bands at 21 k-points) on 4 vCPUs (Intel Xeon).", "HSE06 single point with band energies (10 atoms, 16 k-points, bands at 2 k-points): 25 s on 16 vCPUs (Intel Xeon).", "r²SCAN+SOC single point with band energies (10 atoms, 3×3×3 k-mesh, with a search for the band edges over many further k-points): 1.7 min on 16 vCPUs (Intel Xeon).", "r²SCAN+SOC single point with independent-particle optics (10 atoms, 4×4×4 k-mesh, 24×24×24 k-mesh for the optics, 126 empty bands): 63 min on 32 vCPUs (Intel Xeon).", "r²SCAN single point with independent-particle optics (10 atoms, 4×4×4 k-mesh, 24×24×24 k-mesh for the optics, 63 empty bands): 4.2 min on 16 vCPUs (Intel Xeon).", "r²SCAN single point with independent-particle optics (10 atoms, 4×4×4 k-mesh, 63 empty bands, k·p interpolation between the k-points): 3.4 min on 4 vCPUs (Intel Xeon).", "Together these used 35 vCPU-hours."]}}